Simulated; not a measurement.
{"formula": "SrBi2Ta2O9", "space_group": "I4/mmm", "property": "surface energy and band edges", "of": {"face": "(1 0 3)", "termination": "half a plane of O, with Bi at 0.36 Å beneath it as cut"}, "method": {"name": "r²SCAN on a slab", "program": "dft"}, "notes": ["The cut leaves half of one plane on each side, and a face that ends in a whole plane can have very different values.", "The slab is bare and stoichiometric. A learned potential (PET-OMat) chose its cut and starting positions, from which r²SCAN relaxed it, with its middle held.", "The values leave out spin–orbit coupling.", "The remaining notes are on the crystal's structure and ground state.", "A real form can lie above another if it is made at high pressure or temperature. DFT can also misrank two forms, as r²SCAN puts rutile above anatase, and hcp Co above bcc.", "With spin–orbit coupling a gap in r²SCAN is usually too narrow, so it needn't be nearer the real one than the gap without."], "caution": "Some of these results are doubtful; see the notes after them.", "values": {"surface_energy_J_per_m2": null, "ionisation_energy_eV": null, "electron_affinity_eV": null}, "structure": {"cell": {"a": 3.905, "c": 24.673}, "sites": [["Sr", "2a", 0, 0, 0], ["Bi", "4e", 0, 0, 0.2005], ["Ta", "4e", 0, 0, 0.4138], ["O", "2b", 0, 0, 0.5], ["O", "4d", 0, 0.5, 0.25], ["O", "4e", 0, 0, 0.3377], ["O", "8g", 0, 0.5, 0.0774]], "relaxed_in": "r²SCAN", "starting_structure": "a calculated one from the Materials Project", "slab": {"atoms": 140, "thickness_A": 17.6, "surface_cell": {"a": 7.81, "b": 13.8, "gamma": 98.1}}}, "ground_state": {"method": "r²SCAN", "program": "dft", "energy_above_hull_meV_per_atom": 21, "magnetic_order": "none"}, "notes_on_the_results": {"notes": ["More than 3.5 Å below the face, neighbouring atoms move 0.6 Å against each other as the slab relaxes, so it may no longer be a piece of this crystal. So its figures are unreliable, and none is given as a value.", "The cut breaks 7.5 Sr–O (2.73 to 2.76 Å), 5.6 Ta–O (1.96 to 2.13 Å) and 3.8 Bi–O (2.30 Å) bonds per nm², besides 7.5 Bi–O (2.92 Å) contacts, for the two new faces together.", "The remaining notes are on the crystal's structure and ground state.", "The crystal lies 21 meV per atom above another structure of this formula, a measured one (COD 1525918) in space group Cmc2_1.", "Without spin–orbit coupling, a wide gap in r²SCAN of an oxide of Bi is typically within about 10% of the measured edge of absorption."], "on_the_method": {"known_error": "None applies, since it gives no value."}}, "run_times": {"this_property": ["The learned potential PET-OMat, first guess at the structure, which DFT may not use (14 atoms): 9 s on 4 vCPUs (Intel Xeon).", "The learned potential PET-OMat, screening and relaxations of candidate slabs, 4 runs (at most 128 atoms): from 2.0 min (1 face) to 11 min (13 faces) on 16 vCPUs, summing to 22 min.", "r²SCAN single point, 18 runs: from 16 s (84 atoms, 2 k-points, cell with vacuum) to 4.1 min (70 atoms, 70 k-points, cell with vacuum) on 16 vCPUs, summing to 23 min.", "r²SCAN single point, 10 runs: from 7 s (14 atoms, 16 k-points, cell with vacuum) to 25 s (28 atoms, 36 k-points, cell with vacuum) on 4 vCPUs (AMD EPYC), summing to 2.6 min.", "r²SCAN relaxation in a fixed cell, 7 runs (cell with vacuum): from 11 s (28 atoms, 25 k-points, 4 steps) to 4.3 min (140 atoms, 6 k-points, 10 steps) on 16 vCPUs (AMD EPYC), summing to 15 min.", "r²SCAN relaxation in a fixed cell (14 atoms, 25 k-points, cell with vacuum, 6 steps): 10 s on 4 vCPUs (AMD EPYC).", "r²SCAN single point with band energies, 4 runs (cell with vacuum): from 22 s (28 atoms, 36 k-points, bands at 23 k-points) to 9.4 min (140 atoms, 6 k-points, bands at 17 k-points) on 16 vCPUs, summing to 16 min.", "r²SCAN single point with band energies (14 atoms, 49 k-points, bands at 1 k-point): 7 s on 4 vCPUs (AMD EPYC).", "HSE06 single point with band energies (14 atoms, 49 k-points, bands at 4 k-points): 13 s on 16 vCPUs (AMD EPYC).", "HSE06 single point, 2 runs (cell with vacuum): 31 s (14 atoms, 16 k-points) and 25 min (84 atoms, 2 k-points) on 16 vCPUs (AMD EPYC).", "HSE06 single point (84 atoms, 2 k-points, cell with vacuum): 40 min on 32 vCPUs (Intel Xeon).", "Together these used 49 vCPU-hours.", "These runs were for 7 cuts of its faces together."]}}